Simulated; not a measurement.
{"film": "amorphous In–Hf oxide (In:Hf = 5:1)", "defect": "one added H", "series": "Added H atoms in amorphous In–Hf oxide (In:Hf = 5:1), from site to site", "method": "Plane-wave PAW DFT in our DFT code, at the one k-point (¼, ¼, ¼) and at the film's own fixed lattice. r²SCAN found the structures, with the middle of a smooth cutoff at 330 eV in the searches and then at 540 eV. HSE06, DD-PBE0 and HISS are single points at those structures, at 510 eV. DD-PBE0 has 1/ε∞ = 0.243 of exact exchange, by the film's calculated ε∞, and HISS is a double range-separated hybrid. An even number of electrons was relaxed without spin, and then tested for a lower magnetic state in r²SCAN, but in the hybrids only at saddles with a narrow gap. \"HSE06, relaxed\" is no single point, but has each structure converged again in HSE06. At each charge DFT relaxed starting structures about the site, and for a full shell that stayed there a learned potential proposed more. The lowest form at the site was taken, which needn't be the lowest in the cell. Where hops were searched, it then settled, step by step, into any lower minimum that it reaches with its electrons kept, either over less than 0.2 eV or, if that minimum is no hop away, by a way no higher than its lowest hop. Values are for the settled form unless they say otherwise. H was searched throughout one sphere, of radius 3.5 Å about an O, so its forms lie at different places. At +1 it's a hydroxyl. At −1 it was searched as H⁻ on metal, and separately as a hydroxyl beside two electrons that metals trap within 4.2 Å of the H, and a level takes the lower of those in each method unless it says otherwise. That second search mostly began by drawing two metals together as the O between them made way, or by making room for a lone pair on any Sn, Sb or Ge. It had no learned potential, hops or settling, so how fast its form arises is unknown, and charge 0 wasn't started from it. A hop moves an O or H by over 1.5 Å to another site, or changes what an H is bonded to. It keeps any trapped electrons at every minimum and saddle on its way, and in r²SCAN has a barrier back of at least 0.15 eV. Its barrier is r²SCAN's highest saddle over the start, with no zero-point energy or correction for images. Where it has several, those within 0.1 eV of that one were tested too, and some lower ones, as where its prefactor is large. Its rate adds the waiting time over any of them that lengthens the wait by a quarter or more in some method. An untested one may still be the slowest. A rate is along that one way, and counts no time in any minimum but the start. A hop's end may fall further. A single hop may be undone, so these aren't the activation energies of diffusion. Climbing-image nudged elastic bands (NEBs) ran towards the likeliest neighbouring minima. A saddle was sought at each hump, and any that converged was relaxed down both sides, until saddles, or NEBs with no hump, joined the two ends, or a few rounds had run. The lowest hops found are given, with each sort of end in turn. Rates are from harmonic transition-state theory with quantum modes and no thermal expansion, times Skodje and Truhlar's tunnelling factor for a parabolic barrier. A prefactor is one saddle's rate divided by exp(−barrier/kT), so it includes the zero-point energy, which the barrier leaves out. Every method's rate has r²SCAN's prefactor, in which any other mode within 15 cm⁻¹ of zero counts as 15. The modes are the whole cell's, at the lower cutoff. Structures and charges are r²SCAN's. A metal counts as bonded to O and to H within 2.65 and 2.45 Å for In and 2.75 and 2.45 Å for Hf. A bond to O is broken or made if it passes that by 0.15 Å on both sides. Coordinates are in Å from the O, the vacant site, the H or the middle of two H.", "film's_making": "The film is modelled by 6 cubic and periodic cells of 155 atoms, with no surface and no hydrogen of their own. They're fully oxidised (In at +3, Hf at +4), so no cation dopes them, and they have no carriers. A learned potential cooled each from a melt, at 30 K/ps from 1,900 to 700 K, at no pressure. Its cations began mixed at random, and cells so small can't show whether they would separate. 5 more of this film's cells were dropped for beginning to crystallise. r²SCAN relaxed the cells to zero pressure, though a cube keeps a shear stress, mostly of 1 to 2 GPa, and aged them: it put a vacancy (neutral, and +2) or a proton at each O, or a hydride beside each metal atom, relaxed, undid that and relaxed again, and kept forms that were over 0.04 eV lower with no O–O or metal–metal bond. A wider search can still find lower ones. A sputtered or ALD film isn't made so, and its structure may differ.", "known_errors": "A random sample of defects was repeated, across some tens of amorphous oxides of In or Sn with various other cations. At the same structures, 55 r²SCAN barriers differed in VASP by 0.04 eV (root mean square; 5% of their mean). Against the RPA at the same structures, 227 barriers differed by 14% of their mean in r²SCAN, 8% in HSE06, 7% in DD-PBE0 and 18% in HISS (root mean squares). On average r²SCAN's were 7% lower, and HISS's 7% higher. The following tests are of the same methods in amorphous In–Ga–Zn oxides, and not in this film. At 34 sites r²SCAN's search was repeated with twice the effort and another seed. Of their 50 lowest barriers, 37 stayed within 0.05 eV. The rest moved by a median of 24%, and three several-fold, mostly as the defect began in another form. At the full cutoff and with opposite finite differences, 12 hops' r²SCAN prefactors moved by 0.08 of a decade (root mean square; 20%), but the harmonic approximation itself wasn't tested. Converged again in cells eight times as large, in r²SCAN at the lower cutoff, 61 barriers moved by 0.10 eV (root mean square; 12% of their mean), and most where the defect rearranges the film widely. Nine more had saddles whose filled level lay over r²SCAN's conduction edge or within 0.3 eV of it, and at least four of those ionised. Even with their electrons kept at the defect, the nine fell by 25% on average (17% in HSE06 at those structures), and two by over 75%. ", "lab_check": "Nothing that this method gives for defects in this film has been checked against measurements. Against six measured amorphous oxides with Sn or Mg, HSE06's gaps were on average 31% too narrow, and HISS's and DD-PBE0's 12 and 15% off (root mean squares). What follows is of the same method in oxides of In, Ga and Zn alone. We found no measurement of single hops in a film, or of H⁻'s, so only H⁺'s long-range diffusion was tested. For H⁺ in crystalline In₂O₃, HSE06's diffusivity at 450 °C was 6 times the measured one, within our bar of 30 times, but its activation energy was 44% (0.21 eV) too high, which misses our bar of 25%. In amorphous InGaZnO₄, HSE06's diffusivity (a geometric mean of eight cells) was off from four measured ones by a factor of 12 (from the logarithms' root mean square), within the bar of 30, being about 12 times too low at 100 °C and 19 times too high at 400. Its activation energy was 54% (0.44 eV) over the slope through those four, which misses the bar of 25%, and the other methods' were 46 to 68% over. The search was widened after the first comparison, in which HSE06 had a factor of 14 and 61%. The four are from one study, by way of a later paper's figure, of films rich in H whose ratio we took to be 1:1:1, and don't lie on one line: deuterium's slope up to 200 °C is 0.89 eV, and H's from 300 °C is 1.29. In crystalline ZnO, where we set no bar as measured slopes disagree, HSE06's diffusivity at 300 °C was about 85 times two measured ones, which traps may lower. Models of films' anneals and transistors' drift that were built on like calculations have missed their tests against measurements.", "cell": {"atoms": "In50 Hf10 O95", "side_Å": 12.59, "film's_density_g/cm³": 7.47}, "site": "cell 5, site 123, an O that was chosen at random, apart from its cell's others", "charges": [{"charge": "+1", "start": {"hydrogen_is": "a hydroxyl", "hydrogen": [{"nearest_O_Å": 0.966, "next_O_Å": 2.36, "between_those_O_Å": 3.25, "nearest_O's_metals": "In at 2.19 Å (6 O), In at 2.20 Å (5 O), In at 2.38 Å (6 O)", "Bader_charge_e": 0.56}]}, "search": "16 relaxations at neighbouring places, 32 NEBs and 31 saddles", "hops": [{"hop": "the proton moves to another O", "saddles_on_the_way": 1, "H_moves_Å": [1.65], "film's_change": {"furthest_move": "O by 0.53 Å", "move_over_0.5_Å": "1 O and 1 In", "bonds_broken": "2 In–O", "bonds_made": "1 In–O"}, "saddle": {"its_unstable_mode_moves_most": "H", "hydrogen": [{"nearest_O_Å": 1.177, "next_O_Å": 1.28, "between_those_O_Å": 2.43, "nearest_O's_metals": "In at 2.13 Å (6 O), In at 2.17 Å (5 O), In at 2.43 Å (7 O)", "Bader_charge_e": 0.6}], "atoms_within_3.5_Å_of_the_moving_H_xyz": "H 0.00 0.00 0.00; O 0.87 0.72 0.32; O -1.04 -0.75 0.04; In -0.81 0.40 2.05; O 1.36 -2.06 -0.28; In 2.41 -0.65 0.87; O -0.58 0.41 -2.58; In 0.96 -1.24 -2.24; In -2.45 0.20 -1.27; In -0.45 -2.86 0.41; O -2.38 1.37 1.17; O 0.94 -0.25 2.94; In 1.64 2.63 1.00; O 2.67 0.07 -2.03; In -0.28 2.65 -2.10", "imaginary_wavenumber_cm⁻¹": 928}, "end": {"hydrogen_is": "a hydroxyl", "hydrogen": [{"nearest_O_Å": 0.983, "next_O_Å": 1.85, "between_those_O_Å": 2.7, "nearest_O's_metals": "In at 2.18 Å (6 O), In at 2.25 Å (6 O), In at 2.46 Å (7 O)", "Bader_charge_e": 0.59}]}, "end_over_the_start_eV": {"r²SCAN": 0.18, "HSE06": 0.09, "DD-PBE0": 0.09, "HISS": 0.03}, "barrier_eV": {"r²SCAN": 0.49, "HSE06": 0.45, "DD-PBE0": 0.46, "HISS": 0.47}, "barrier's_range_across_methods": {"eV": 0.04, "percent_of_their_mean": 9}, "zero-point_change_eV": -0.11, "rates": {"100 °C": {"prefactor_THz": 390.0, "log10_of_the_rate_per_second": {"r²SCAN": 7.9, "HSE06": 8.5, "DD-PBE0": 8.4, "HISS": 8.2}, "range_in_decades": 0.6, "H's_rate_over_D's": 4.9}, "250 °C": {"prefactor_THz": 110.0, "log10_of_the_rate_per_second": {"r²SCAN": 9.3, "HSE06": 9.7, "DD-PBE0": 9.6, "HISS": 9.5}, "range_in_decades": 0.4, "H's_rate_over_D's": 3.1}, "400 °C": {"prefactor_THz": 60.0, "log10_of_the_rate_per_second": {"r²SCAN": 10.1, "HSE06": 10.4, "DD-PBE0": 10.4, "HISS": 10.3}, "range_in_decades": 0.3, "H's_rate_over_D's": 2.5}}}, {"hop": "the proton moves to another O", "saddles_on_the_way": 1, "H_moves_Å": [1.91], "film's_change": {"furthest_move": "O by 0.24 Å"}, "saddle": {"its_unstable_mode_moves_most": "H", "hydrogen": [{"nearest_O_Å": 1.21, "next_O_Å": 1.23, "between_those_O_Å": 2.38, "nearest_O's_metals": "In at 2.13 Å (6 O), In at 2.15 Å (6 O), In at 2.19 Å (6 O)", "Bader_charge_e": 0.6}], "atoms_within_3.5_Å_of_the_moving_H_xyz": "H 0.00 0.00 0.00; O 0.36 -1.15 -0.14; O 0.09 1.14 0.44; In 1.82 -0.15 1.06; O -2.27 -0.75 0.19; In 0.34 -0.89 -2.27; In -1.54 0.55 1.90; O 2.01 0.44 -1.96; In -1.16 -2.60 0.50; O -1.22 0.78 -2.50; O 0.19 0.13 2.95; In 0.97 3.01 1.10; In -3.07 0.62 -1.26; O -0.83 -2.78 -1.82", "imaginary_wavenumber_cm⁻¹": 1015}, "end": {"hydrogen_is": "a hydroxyl", "hydrogen": [{"nearest_O_Å": 0.987, "next_O_Å": 1.81, "between_those_O_Å": 2.6, "nearest_O's_metals": "In at 2.17 Å (6 O), In at 2.23 Å (6 O), In at 2.24 Å (6 O)", "Bader_charge_e": 0.59}]}, "end_over_the_start_eV": {"r²SCAN": 0.35, "HSE06": 0.32, "DD-PBE0": 0.32, "HISS": 0.36}, "barrier_eV": {"r²SCAN": 0.58, "HSE06": 0.58, "DD-PBE0": 0.59, "HISS": 0.66}, "barrier's_range_across_methods": {"eV": 0.08, "percent_of_their_mean": 13}, "zero-point_change_eV": -0.11, "rates": {"100 °C": {"prefactor_THz": 140.0, "log10_of_the_rate_per_second": {"r²SCAN": 6.3, "HSE06": 6.3, "DD-PBE0": 6.2, "HISS": 5.2}, "range_in_decades": 1.1, "H's_rate_over_D's": 4.7}, "250 °C": {"prefactor_THz": 39.0, "log10_of_the_rate_per_second": {"r²SCAN": 8.0, "HSE06": 8.0, "DD-PBE0": 7.9, "HISS": 7.2}, "range_in_decades": 0.8, "H's_rate_over_D's": 3.1}, "400 °C": {"prefactor_THz": 20.0, "log10_of_the_rate_per_second": {"r²SCAN": 8.9, "HSE06": 8.9, "DD-PBE0": 8.9, "HISS": 8.3}, "range_in_decades": 0.6, "H's_rate_over_D's": 2.4}}}, {"hop": "the proton moves to another O", "saddles_on_the_way": 1, "H_moves_Å": [3.63], "film's_change": {"furthest_move": "O by 0.51 Å", "move_over_0.5_Å": "1 O"}, "saddle": {"its_unstable_mode_moves_most": "H", "hydrogen": [{"nearest_O_Å": 1.169, "next_O_Å": 1.28, "between_those_O_Å": 2.44, "nearest_O's_metals": "In at 2.15 Å (6 O), In at 2.16 Å (6 O), In at 2.47 Å (5 O)", "Bader_charge_e": 0.6}], "atoms_within_3.5_Å_of_the_moving_H_xyz": "H 0.00 0.00 0.00; O 0.26 -0.56 -0.99; O -0.30 0.78 0.97; In 1.24 1.35 -1.26; O -0.03 -2.07 1.14; In -1.68 -1.74 0.00; O -0.74 1.90 -1.79; In -0.10 -0.57 2.67; In 1.59 -2.24 -0.79; O 2.51 1.59 0.46; In -2.65 1.55 -0.88; O -3.11 -0.45 -0.63; Hf -0.72 2.51 2.11; O -2.24 -0.62 2.42; O 3.12 -1.30 0.40", "imaginary_wavenumber_cm⁻¹": 786}, "end": {"hydrogen_is": "a hydroxyl", "hydrogen": [{"nearest_O_Å": 0.973, "next_O_Å": 2.07, "between_those_O_Å": 3.02, "nearest_O's_metals": "In at 2.24 Å (5 O), Hf at 2.25 Å (6 O), In at 2.31 Å (7 O)", "Bader_charge_e": 0.57}]}, "end_over_the_start_eV": {"r²SCAN": -0.11, "HSE06": -0.15, "DD-PBE0": -0.15, "HISS": -0.18}, "barrier_eV": {"r²SCAN": 0.65, "HSE06": 0.65, "DD-PBE0": 0.66, "HISS": 0.72}, "barrier's_range_across_methods": {"eV": 0.07, "percent_of_their_mean": 11}, "zero-point_change_eV": -0.13, "rates": {"100 °C": {"prefactor_THz": 680.0, "log10_of_the_rate_per_second": {"r²SCAN": 6.0, "HSE06": 6.0, "DD-PBE0": 6.0, "HISS": 5.1}, "range_in_decades": 1.0, "H's_rate_over_D's": 2.9}, "250 °C": {"prefactor_THz": 250.0, "log10_of_the_rate_per_second": {"r²SCAN": 8.1, "HSE06": 8.1, "DD-PBE0": 8.1, "HISS": 7.4}, "range_in_decades": 0.7, "H's_rate_over_D's": 2.4}, "400 °C": {"prefactor_THz": 150.0, "log10_of_the_rate_per_second": {"r²SCAN": 9.3, "HSE06": 9.3, "DD-PBE0": 9.2, "HISS": 8.8}, "range_in_decades": 0.5, "H's_rate_over_D's": 2.1}}}], "notes": ["At the start, relaxing in HSE06 led to another structure, with a move of 0.5 Å, so that has no value."]}, {"charge": "−1", "start": {"hydrogen_is": "H on metal", "hydrogen": [{"nearest_O_Å": 2.366, "its_metals": "In at 1.81 Å (5 O), In at 1.82 Å (4 O)", "Bader_charge_e": -0.45}]}, "search": "22 relaxations at neighbouring places, 13 NEBs and 19 saddles", "ionising": "It can give electrons to the conduction band, as it becomes a hydroxyl. In r²SCAN the lowest such way found has its top 0.92 eV over the start. That is only an upper bound, and has no rate, since the band lies well over its true edge at this k-point. That way is lower than any hop that was found at this charge, so in r²SCAN it would probably ionise first.", "hops": [{"hop": "from H on metal to a hydroxyl", "saddles_on_the_way": 1, "H_moves_Å": [2.81], "film's_change": {"furthest_move": "In by 0.45 Å"}, "saddle": {"its_unstable_mode_moves_most": "H", "hydrogen": [{"nearest_O_Å": 1.449, "next_O_Å": 2.4, "between_those_O_Å": 2.8, "nearest_O's_metals": "In at 2.23 Å (7 O), In at 2.24 Å (5 O), In at 2.32 Å (5 O), In at 2.40 Å (6 O)", "its_metals": "In at 1.97 Å (5 O), In at 2.16 Å (4 O)", "Bader_charge_e": -0.04}], "atoms_within_3.5_Å_of_the_moving_H_xyz": "H 0.00 0.00 0.00; O -0.63 0.36 1.26; In 1.73 0.45 -0.81; In -0.76 -1.43 -1.43; O 1.99 -0.64 1.18; O -2.30 -0.14 -0.83; O 0.21 2.27 -1.15; In -1.65 1.95 0.09; O 0.32 -2.59 0.00; In 0.35 -1.70 2.01; In -2.66 -0.76 1.16; O 1.75 2.24 1.78; In 0.09 1.58 2.99; O 1.58 0.73 -2.98", "imaginary_wavenumber_cm⁻¹": 1303}, "end": {"hydrogen_is": "a hydroxyl", "hydrogen": [{"nearest_O_Å": 0.985, "next_O_Å": 1.74, "between_those_O_Å": 2.64, "nearest_O's_metals": "In at 2.21 Å (6 O), In at 2.34 Å (7 O), In at 2.52 Å (5 O), In at 2.63 Å (6 O)", "Bader_charge_e": 0.59}], "trapped_electrons": {"of_the_highest_filled_level": "In with 4 O has 17% (and gains 0.52 e), In with 5 O has 14% (and gains 0.42 e)", "closest_of_those_metals": "In–In at 3.02 Å, against 3.60 in the perfect film"}}, "end_over_the_start_eV": {"r²SCAN": -0.15, "HSE06": -0.21, "DD-PBE0": -0.19, "HISS": 0.07, "HSE06, relaxed": -0.24}, "barrier_eV": {"r²SCAN": 1.07, "HSE06": 1.12, "DD-PBE0": 1.12, "HISS": 1.4, "HSE06, relaxed": 1.11}, "barrier's_range_across_methods": {"eV": 0.33, "percent_of_their_mean": 28}, "zero-point_change_eV": -0.08, "rates": {"100 °C": {"prefactor_THz": 380.0, "log10_of_the_rate_per_second": {"r²SCAN": 0.1, "HSE06": -0.5, "DD-PBE0": -0.6, "HISS": -4.4, "HSE06, relaxed": -0.4}, "range_in_decades": 4.5, "H's_rate_over_D's": 4.4}, "250 °C": {"prefactor_THz": 110.0, "log10_of_the_rate_per_second": {"r²SCAN": 3.7, "HSE06": 3.3, "DD-PBE0": 3.2, "HISS": 0.5, "HSE06, relaxed": 3.4}, "range_in_decades": 3.2, "H's_rate_over_D's": 2.3}, "400 °C": {"prefactor_THz": 66.0, "log10_of_the_rate_per_second": {"r²SCAN": 5.8, "HSE06": 5.5, "DD-PBE0": 5.4, "HISS": 3.3, "HSE06, relaxed": 5.5}, "range_in_decades": 2.5, "H's_rate_over_D's": 1.9}}, "notes": ["At the end, in r²SCAN, the highest filled level lies over the conduction edge or within 0.3 eV of it, so in a larger cell the band may take its electrons."]}, {"hop": "H moves among the metals", "saddles_on_the_way": 2, "at_the_highest": "a rearrangement on the way", "H_moves_Å": [3.77], "film's_change": {"furthest_move": "O by 1.30 Å", "move_over_0.5_Å": "2 O", "bonds_broken": "2 In–O and 1 Hf–O", "bonds_made": "3 In–O"}, "saddle": {"its_unstable_mode_moves_most": "H", "hydrogen": [{"nearest_O_Å": 2.243, "its_metals": "In at 1.95 Å (5 O), In at 2.26 Å (4 O), In at 2.45 Å (6 O)", "Bader_charge_e": -0.42}], "atoms_within_3.5_Å_of_the_moving_H_xyz": "H 0.00 0.00 0.00; In -0.54 -1.01 1.58; O -1.90 0.55 1.06; O 0.10 -0.57 -2.17; In -0.74 2.12 0.28; In -2.20 -0.22 -1.04; O 1.76 -0.87 1.64; O -0.31 -2.79 0.53; O 0.91 2.30 1.48; O -0.54 2.35 -1.72; In 0.03 -2.66 -1.64; O -2.10 -2.33 -1.25; O 2.77 1.34 -1.51", "imaginary_wavenumber_cm⁻¹": 190}, "end": {"hydrogen_is": "H on metal", "hydrogen": [{"nearest_O_Å": 2.309, "its_metals": "In at 1.79 Å (5 O), In at 2.03 Å (5 O), In at 2.30 Å (5 O)", "Bader_charge_e": -0.42}]}, "end_over_the_start_eV": {"r²SCAN": 0.66, "HSE06": 0.7, "DD-PBE0": 0.7, "HISS": 0.81, "HSE06, relaxed": 0.67}, "barrier_eV": {"r²SCAN": 1.41, "HSE06": 1.44, "DD-PBE0": 1.44, "HISS": 1.61, "HSE06, relaxed": 1.43}, "barrier's_range_across_methods": {"eV": 0.2, "percent_of_their_mean": 13}, "zero-point_change_eV": -0.08, "other_saddles_that_slow_it": [{"over_r²SCAN's_highest_eV": {"r²SCAN": 0.0, "HSE06": -0.01, "DD-PBE0": 0.0, "HISS": -0.03}, "imaginary_wavenumber_cm⁻¹": 74, "zero-point_change_eV": -0.06, "prefactor_THz": {"100 °C": 61.0, "250 °C": 45.0, "400 °C": 39.0}}], "rates": {"100 °C": {"prefactor_THz": 280.0, "log10_of_the_rate_per_second": {"r²SCAN": -5.3, "HSE06": -5.7, "DD-PBE0": -5.7, "HISS": -7.7, "HSE06, relaxed": -5.6}, "range_in_decades": 2.4, "H's_rate_over_D's": 1.4}, "250 °C": {"prefactor_THz": 180.0, "log10_of_the_rate_per_second": {"r²SCAN": 0.0, "HSE06": -0.3, "DD-PBE0": -0.3, "HISS": -1.7, "HSE06, relaxed": -0.2}, "range_in_decades": 1.7, "H's_rate_over_D's": 1.3}, "400 °C": {"prefactor_THz": 150.0, "log10_of_the_rate_per_second": {"r²SCAN": 3.0, "HSE06": 2.7, "DD-PBE0": 2.7, "HISS": 1.6, "HSE06, relaxed": 2.8}, "range_in_decades": 1.3, "H's_rate_over_D's": 1.2}}, "notes": ["Its rates, and H's over D's (in r²SCAN), count the other saddle given too, while the barrier and the prefactor beside them are those of r²SCAN's highest alone. A height over it is from single points at both saddles, as the search left them, with spin tested only at a narrow gap. Relaxed HSE06 takes HSE06's."]}]}], "note_on_the_runs": "A run of rough relaxations has up to four, with the time of all and the steps of the longest.", "run_times": ["rough r²SCAN relaxations of a search, in our DFT code, 10 runs (156 atoms): 416 to 1,551 s each on 4 vCPUs (AMD EPYC, Intel Xeon).", "rough r²SCAN bands, with their saddles and descents, in our DFT code, 45 runs (156 atoms): 167 to 6,118 s each on 4 vCPUs (AMD EPYC, Intel Xeon).", "r²SCAN saddle search and single point, in our DFT code, 6 runs (156 atoms): 281 to 746 s each on 8 vCPUs (AMD EPYC, Intel Xeon).", "single points in HSE06, DD-PBE0, HISS, with the search for lower states, in our DFT code, 10 runs (156 atoms): 43 to 47 s each on one H100.", "HSE06 saddle search and single point, in our DFT code, 5 runs (156 atoms): 29 to 35 s each on one H100.", "r²SCAN relaxation and single point, in our DFT code, 5 runs (156 atoms): 246 to 591 s each on 8 vCPUs (AMD EPYC, Intel Xeon).", "HSE06 relaxation and single point, in our DFT code, 5 runs (156 atoms): 24 to 26 s each on one H100.", "the whole cell's rough r²SCAN force constants, by finite differences, in our DFT code, 8 runs (156 atoms): 176 to 261 s each on one H100.", "single points in r²SCAN, HSE06, DD-PBE0, HISS, with the search for lower states, in our DFT code, 2 runs (156 atoms): 47 to 48 s each on one H100."]}